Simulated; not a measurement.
{"formula": "WMoTe2Se2", "space_group": "P3m1", "property": "spin–orbit splittings at the band edges", "method": {"name": "r²SCAN with spin–orbit coupling", "program": "dft", "known_error": "In our tests on 11 semiconductors with no atom heavier than tellurium, r²SCAN's split-off energies were typically 5% under the measured ones (in Carrier and Wei, arXiv:cond-mat/0403409), while its gaps are usually too narrow, and its spin splittings have had only one test against measurement (Sakano et al., arXiv:1205.3005)."}, "notes": ["The bands, and so the gap, were made self-consistent with spin–orbit coupling, with no atom moved.", "Coordinates of k are in the reciprocal axes of the conventional cell.", "The remaining notes are on the crystal's structure and ground state.", "Without spin–orbit coupling, a narrow gap in r²SCAN+rVV10 of a compound of Sb, Te, Hg or Tl can be too wide as well as too narrow."], "caution": "The crystal's structure or ground state is in some doubt; see the notes after the results.", "structure": {"cell": {"a": 3.419, "c": 13.681}, "sites": [["W", "1a", 0, 0, 0], ["Mo", "1b", "1/3", "2/3", 0.4687], ["Te", "1a", 0, 0, 0.6041], ["Te", "1b", "1/3", "2/3", 0.8643], ["Se", "1a", 0, 0, 0.3513], ["Se", "1b", "1/3", "2/3", 0.1178]], "relaxed_in": "r²SCAN+rVV10", "starting_structure": "a calculated one from the Alexandria database"}, "values": {"r²SCAN_gap_without_the_coupling_eV": 0.68, "r²SCAN_gap_with_the_coupling_eV": 0.62, "valence_top_at": "Γ", "conduction_bottom_at": "near k = (0.19, 0.19, 0)", "valence_spin_splitting_meV": 0, "valence_spin_splitting_coefficient_α_eV_Å": "under 0.05", "conduction_spin_splitting_meV": 66}, "ground_state": {"method": "r²SCAN+rVV10", "program": "dft", "energy_above_hull_meV_per_atom": 52, "magnetic_order": "none"}, "notes_on_the_results": {"notes": ["Without the coupling, neither edge is a threefold level that lies clear of the other bands, so no split-off energy is given.", "Spins at the valence edge: the band's two branches lie within 1 meV of each other. Near Γ they have no splitting that is linear in k, or one with a coefficient under 0.05 eV Å. The fit gives about 0.031, which is too small to be resolved here.", "Spins at the conduction edge: the band's two branches lie 66 meV apart. The edge is a valley away from the k-points at which time reversal makes them meet, so it has no linear coefficient.", "The remaining notes are on the crystal's structure and ground state.", "Another structure of this formula, one from the Materials Project in space group P-3m1, lies 18 meV per atom below the crystal."]}, "run_times": {"this_property": ["r²SCAN single point, 2 runs (6 atoms): 6 s (98 k-points) and 9 s (288 k-points) on 4 vCPUs (AMD EPYC).", "r²SCAN single point with band energies, 3 runs (6 atoms, 225 k-points): from 10 s (bands at 15 k-points) to 25 s (bands at 116 k-points) on 4 vCPUs (AMD EPYC), summing to 47 s.", "r²SCAN+SOC single point with band energies (6 atoms, 144 k-points, with a search for the band edges over many further k-points): 20 s on 16 vCPUs (AMD EPYC).", "Together these used 9.5 vCPU-minutes."]}}